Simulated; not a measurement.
{"formula": "Ag3WO3F3", "space_group": "R3", "property": "lattice thermal conductivity", "of": {"temperature_K": 300}, "method": {"name": "harmonic phonons by finite displacements in r²SCAN", "program": "Our DFT code for the forces and phonopy 4.13 for the interpolation, with our own scripts for the force constants and sums", "known_error": "In our tests of r²SCAN, 11 of 136 crystals with a measured structure had an imaginary mode, and in 7 crystals whose lowest mode was at 20i to 73i cm⁻¹, VASP's lay within 9 cm⁻¹ of it."}, "notes": ["Wavevectors q are in the reciprocal axes of the conventional cell.", "The values leave out spin–orbit coupling.", "The remaining notes are on the crystal's structure and ground state.", "r²SCAN puts Cu's and Ag's filled d levels too high, so such a compound's gap is typically 0.8 to 1.5 eV too narrow, and can close."], "caution": "The crystal's structure or ground state is in some doubt; see the notes after the results.", "values": {"conductivity_W_per_m_K": null}, "structure": {"cell": {"a": 5.949, "c": 13.728}, "sites": [["Ag", "3a", 0, 0, 0], ["Ag", "3a", 0, 0, 0.2253], ["Ag", "3a", 0, 0, 0.4865], ["W", "3a", 0, 0, 0.7554], ["O", "9b", 0.0261, 0.2817, 0.8123], ["F", "9b", 0.0957, 0.6925, 0.3183]], "relaxed_in": "r²SCAN", "starting_structure": "a calculated one, made by putting other elements into a structure from the Materials Project or the Crystallography Open Database and relaxing it with the learned potential PET-OMat"}, "ground_state": {"method": "r²SCAN", "program": "our DFT code", "energy_above_hull_meV_per_atom": 0, "magnetic_order": "none"}, "notes_on_the_results": {"notes": ["No conductivity was calculated, since the Boltzmann equation needs every phonon to be real.", "There are imaginary modes at 1 of the 4 wavevectors that were calculated. The lowest calculated mode is 23i cm⁻¹ at q = (1/2, 0, 1/2). It has 65% of its kinetic energy on Ag, 17% on F and 15% on O. So the crystal would probably distort at 0 K, unless zero-point motion prevents it. Heat can make such a structure stable, which harmonic phonons can't show.", "The remaining notes are on the crystal's structure and ground state.", "The crystal's relaxation moved far from the starting structure."]}, "run_times": {"this_property": ["Our DFT code, r²SCAN single point, 21 runs (10 atoms, 6×6×6 k-mesh): 21 to 31 s each on 4 vCPUs (AMD EPYC), summing to 9.5 min.", "Our DFT code, r²SCAN single point, 72 runs (20 atoms, 108 k-points): 14 to 25 s each on 16 vCPUs (AMD EPYC), summing to 23 min.", "Our DFT code, r²SCAN DFPT permittivity and Born charges with their ground state (10 atoms, 5×5×5 k-mesh, further k-points of its own for the field's response): 22 s on 16 vCPUs (AMD EPYC).", "phonopy, phonon spectrum and thermal properties from given force constants (10 atoms): 3 s on 4 vCPUs (Intel Xeon).", "phonopy, phonon density of states from given force constants (10 atoms): 2 s on 4 vCPUs (Intel Xeon).", "Together these used 7.0 vCPU-hours."]}}